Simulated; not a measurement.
{"material": "amorphous SiO₂/largely crystalline HfO₂ with an oxide layer of 50% Be and 50% Y", "family": "dipole layers between amorphous silica and largely crystalline hafnia", "design": {"dopant": "Be", "codopant": "Y", "share": 50}, "added_cations_1e14_per_cm2": {"Be": 3.63, "Y": 3.63}, "method": "Learned potentials made this structure. NEP89 quenched the two films, and PET-MAD relaxed them, and then, with every mass set to 25 u, melted the middle of the stack at 5000 K, held it at 3200 K for 4.5 ps, cooled it to 1400 K in 9 ps and then to 100 K, and relaxed it. r²SCAN at 500 eV (PAW, Γ point, dipole correction) then relaxed it for up to 12 steps, towards 0.12 eV/Å. Atoms tagged 0 stayed where the potentials put them, and those tagged 2 moved as one body. The undoped stacks' and crystalline oxides' values were calculated beforehand in the DFT code, with the same PAW files. A threshold shift is the vacuum step of a blank, which is the same stack with a layer of HfO₂, less this stack's.", "check_against_measurements": "This method missed its check: for six elements, differences between mean shifts were 0.32 V off, where 0.25 was allowed and predicting no change gives 0.44. That supports a large change's direction, and not its size. The other quantities are unchecked. No measured shift was compared for Be. Measured with Y alone, in other stacks: −0.14 V for 0.1 nm of its oxide, and −0.22 V for 0.7 nm (Zheng et al., IEEE Transactions on Electron Devices, 2022).", "limits": "There is no silicon channel, gate metal or fixed charge, and the layer was put at the interface by hand. The potentials have no explicit long-range electrostatics. PET-MAD's energies favour large dipoles more than r²SCAN's do, so it probably exaggerates differences between layers. The slab's free faces can set its gap. The melt's height is fixed by an assumed volume for each oxide, which the added thickness mostly repeats.", "note": "This is one small glass. Its step scatters from glass to glass by 0.6 to 1.2 V, depending on the layer, so only the mean of many is a prediction. A state's shares are as the DFT code divides it among the atoms, and another division would give other shares.", "zero_of_the_shifts": "The blank only adds HfO₂ to HfO₂, which should shift nothing, yet its vacuum step lies 0.26 ± 0.05 V from that of the stack with no layer, for an unknown cause. So the zero of these shifts is unsure by about that much, and those from the blank were mostly more negative than the measured ones. This layer's mean shift is negative from the blank and positive from the stack with no layer, so the calculation doesn't show which way it moves a threshold.", "threshold_shift_of_all_cells_V": {"mean": -0.148, "standard_error": 0.07, "cells": 128, "mean_from_the_stack_with_no_layer": 0.117}, "r2SCAN": {"vacuum_step_hafnia_less_silica_eV": -1.903, "slab_gap_eV": 3.52, "highest_filled_state_shares": {"O": 0.95, "Si": 0.05, "Hf": 0.0, "Be": 0.0, "Y": 0.0}, "lowest_empty_state_shares": {"O": 0.4, "Si": 0.0, "Hf": 0.6, "Be": 0.0, "Y": 0.0}, "threshold_shift_V": 0.935, "largest_force_left_eV_per_angstrom": 0.114, "dopants": {"Be": {"effective_coordination_number": 3.45, "oxygen_bond_angstrom": 1.582, "share_of_its_oxygens_on_Si": 0.33, "share_of_its_oxygens_on_Hf": 0.58}, "Y": {"effective_coordination_number": 4.86, "oxygen_bond_angstrom": 2.231, "share_of_its_oxygens_on_Si": 0.68, "share_of_its_oxygens_on_Hf": 0.42}}, "Si_O_Si_bridges": 41, "oxygens_on_one_Si": 15, "O_O_bonds": 0}, "structure_from_the_learned_potentials": {"cell_angstrom": [10.5, 10.5, 29.0], "elements": "O O O Si O O Si O O Si Si Si O O Si Si O Si O Si O Si Si Si O O Si O Si O O O Si Si O O Si O O Si O O Si O O O O O O O O O O Si O Si Si O O Si O O O O O O O O Si O O O O Hf Hf O O O O O O O O Hf Hf O O Hf O O O Hf O O O O Hf Hf O O O O Hf O Hf O O O Hf O Hf Hf O O O O O Hf Hf Hf O O O Hf Hf O O Hf O Hf O O O Hf O Hf O O O O Hf O Hf O Be O O O O Y O O Y Y Y Be O O Be O Be O", "tags": "011011110011110001000010000011011101011110111101000011001110011110001010212112212221211212111111112222111222212212111221122122111222221121122211111111111111111111", "positions_angstrom": [[9.99, 1.163, 5.63], [6.476, 1.006, 11.314], [3.966, 0.946, 12.642], [6.334, 0.602, 7.42], [10.265, 8.452, 9.59], [6.661, 7.241, 12.99], [6.794, 7.669, 14.551], [5.977, 8.93, 15.241], [8.33, 4.993, 8.123], [7.31, 4.896, 9.387], [10.148, 1.663, 9.512], [5.308, 8.79, 10.16], [6.82, 9.071, 10.616], [0.232, 2.89, 10.546], [10.016, 8.405, 8.011], [2.273, 7.023, 7.24], [2.165, 5.665, 6.342], [5.874, 6.556, 11.725], [5.89, 4.426, 8.707], [10.462, 2.546, 6.42], [2.137, 4.033, 8.412], [7.879, 7.685, 6.197], [10.392, 5.351, 13.858], [8.198, 4.75, 6.506], [9.816, 9.944, 7.51], [5.176, 10.099, 6.868], [4.969, 8.501, 7.09], [7.59, 0.715, 6.402], [3.287, 5.296, 12.256], [6.81, 6.027, 10.481], [8.616, 7.689, 7.635], [2.506, 6.648, 12.433], [9.973, 4.351, 10.822], [0.695, 0.738, 15.24], [2.608, 6.528, 8.766], [4.912, 5.358, 12.287], [9.007, 10.452, 6.185], [0.913, 4.591, 14.853], [2.767, 4.657, 10.785], [7.59, 0.094, 10.369], [4.392, 10.105, 10.427], [3.49, 7.952, 6.646], [3.342, 0.897, 14.154], [7.936, 3.348, 17.699], [8.611, 1.43, 9.797], [2.853, 3.97, 13.143], [8.546, 9.016, 5.434], [8.432, 4.189, 10.408], [6.987, 0.029, 8.785], [0.841, 7.789, 7.29], [8.214, 6.169, 5.663], [1.482, 3.083, 6.059], [4.809, 7.607, 11.14], [4.858, 0.961, 11.183], [6.249, 7.796, 6.352], [5.566, 3.624, 7.308], [1.963, 5.229, 9.487], [3.802, 2.193, 14.973], [0.6, 0.452, 10.133], [2.477, 4.132, 6.827], [10.492, 2.224, 8.002], [6.344, 6.374, 15.422], [4.087, 2.195, 10.517], [0.828, 8.876, 11.928], [9.063, 5.545, 14.749], [5.664, 2.043, 7.62], [4.088, 3.887, 6.68], [4.992, 8.235, 8.679], [10.408, 9.537, 10.811], [6.736, 4.058, 6.259], [0.395, 5.398, 9.955], [9.41, 3.754, 6.076], [3.576, 0.373, 21.553], [9.33, 0.209, 19.418], [2.164, 5.63, 22.038], [0.594, 0.361, 18.358], [2.512, 9.11, 19.843], [8.784, 2.131, 23.517], [8.786, 9.127, 23.518], [2.434, 5.676, 19.825], [1.048, 0.38, 21.752], [6.3, 3.882, 21.753], [0.727, 9.131, 23.564], [6.746, 1.746, 18.022], [10.08, 0.38, 23.145], [5.829, 5.098, 17.517], [3.753, 8.291, 17.648], [2.165, 9.13, 22.038], [9.66, 0.898, 14.835], [8.785, 5.632, 23.52], [5.052, 9.166, 20.265], [8.988, 3.781, 19.43], [7.678, 2.026, 19.899], [0.833, 9.705, 15.94], [7.588, 5.485, 19.749], [1.266, 1.955, 16.209], [4.703, 9.825, 16.557], [2.688, 3.804, 15.291], [8.828, 7.374, 21.56], [3.534, 9.128, 23.511], [8.828, 0.375, 21.561], [0.726, 2.131, 23.566], [1.626, 9.174, 17.991], [5.756, 10.34, 18.379], [1.104, 5.572, 18.357], [6.3, 0.382, 21.752], [3.575, 3.877, 21.554], [1.047, 3.88, 21.75], [4.828, 7.38, 23.139], [2.58, 3.947, 17.799], [7.416, 9.131, 22.045], [2.163, 2.131, 22.037], [7.778, 9.212, 19.899], [5.974, 2.13, 23.566], [3.577, 10.063, 14.978], [10.205, 2.158, 19.687], [4.926, 5.612, 19.797], [4.827, 0.379, 23.138], [10.08, 3.879, 23.144], [1.212, 2.254, 18.246], [3.129, 0.287, 17.764], [1.05, 7.379, 21.752], [6.301, 7.382, 21.754], [3.876, 3.949, 19.421], [4.828, 3.88, 23.139], [5.975, 5.63, 23.567], [5.018, 2.284, 19.081], [4.201, 7.535, 19.541], [0.003, 3.926, 17.932], [7.415, 2.131, 22.044], [3.533, 2.128, 23.508], [3.535, 5.631, 23.509], [0.728, 5.629, 23.564], [10.08, 7.379, 23.144], [10.189, 8.757, 19.087], [8.703, 7.332, 19.315], [3.577, 7.376, 21.553], [2.557, 2.163, 19.855], [10.096, 5.756, 19.623], [8.825, 3.878, 21.561], [7.415, 5.631, 22.046], [5.974, 9.132, 23.566], [4.064, 0.399, 19.538], [8.927, 10.012, 11.264], [6.325, 9.068, 19.268], [1.693, 0.995, 13.88], [6.267, 7.522, 18.77], [8.324, 0.425, 17.675], [1.18, 7.244, 17.289], [2.323, 2.42, 11.572], [6.092, 1.035, 16.202], [0.356, 6.92, 13.683], [7.87, 5.159, 16.476], [7.857, 10.5, 15.452], [10.168, 7.685, 15.619], [5.161, 5.676, 16.242], [8.869, 6.851, 17.36], [8.274, 8.362, 14.82], [6.214, 5.852, 18.89], [3.855, 5.243, 15.651], [1.3, 7.568, 12.569], [10.196, 4.633, 12.404]]}, "structure_after_r2SCAN": {"cell_angstrom": [10.5, 10.5, 29.0], "elements": "O O O Si O O Si O O Si Si Si O O Si Si O Si O Si O Si Si Si O O Si O Si O O O Si Si O O Si O O Si O O Si O O O O O O O O O O Si O Si Si O O Si O O O O O O O O Si O O O O Hf Hf O O O O O O O O Hf Hf O O Hf O O O Hf O O O O Hf Hf O O O O Hf O Hf O O O Hf O Hf Hf O O O O O Hf Hf Hf O O O Hf Hf O O Hf O Hf O O O Hf O Hf O O O O Hf O Hf O Be O O O O Y O O Y Y Y Be O O Be O Be O", "tags": "011011110011110001000010000011011101011110111101000011001110011110001010212112212221211212111111112222111222212212111221122122111222221121122211111111111111111111", "positions_angstrom": [[9.99, 1.163, 5.63], [6.493, 1.051, 11.256], [4.034, 1.029, 12.544], [6.334, 0.602, 7.42], [10.254, 8.446, 9.59], [6.72, 7.145, 12.863], [6.768, 7.659, 14.38], [5.923, 8.969, 14.859], [8.33, 4.993, 8.123], [7.31, 4.896, 9.387], [10.151, 1.635, 9.479], [5.311, 8.808, 10.15], [6.816, 9.095, 10.633], [0.229, 2.875, 10.465], [10.016, 8.405, 8.011], [2.273, 7.023, 7.24], [2.165, 5.665, 6.342], [5.85, 6.528, 11.637], [5.89, 4.426, 8.707], [10.462, 2.546, 6.42], [2.137, 4.033, 8.412], [7.879, 7.685, 6.197], [10.367, 5.311, 13.722], [8.198, 4.75, 6.506], [9.816, 9.944, 7.51], [5.176, 10.099, 6.868], [4.969, 8.501, 7.09], [7.59, 0.715, 6.402], [3.272, 5.287, 12.204], [6.806, 6.065, 10.404], [8.616, 7.689, 7.635], [2.54, 6.658, 12.419], [9.974, 4.318, 10.751], [0.626, 0.723, 14.906], [2.608, 6.528, 8.766], [4.899, 5.325, 12.197], [9.007, 10.452, 6.185], [0.865, 4.698, 14.843], [2.734, 4.669, 10.748], [7.6, 0.104, 10.354], [4.406, 10.134, 10.375], [3.49, 7.952, 6.646], [3.309, 0.918, 13.985], [7.926, 3.286, 17.362], [8.618, 1.421, 9.776], [2.808, 3.948, 13.051], [8.546, 9.016, 5.434], [8.41, 4.188, 10.424], [6.987, 0.029, 8.785], [0.841, 7.789, 7.29], [8.214, 6.169, 5.663], [1.482, 3.083, 6.059], [4.798, 7.626, 11.128], [4.88, 1.011, 11.083], [6.249, 7.796, 6.352], [5.566, 3.624, 7.308], [1.937, 5.238, 9.46], [3.729, 2.161, 14.902], [0.609, 0.441, 10.107], [2.477, 4.132, 6.827], [10.492, 2.224, 8.002], [6.273, 6.438, 15.327], [4.079, 2.216, 10.4], [0.87, 8.9, 11.896], [8.944, 5.468, 14.445], [5.664, 2.043, 7.62], [4.088, 3.887, 6.68], [4.992, 8.235, 8.679], [10.419, 9.54, 10.796], [6.736, 4.058, 6.259], [0.361, 5.396, 9.892], [9.41, 3.754, 6.076], [3.603, 0.282, 21.184], [9.312, 0.148, 19.053], [2.191, 5.538, 21.669], [0.606, 0.281, 18.077], [2.515, 9.002, 19.492], [8.812, 2.04, 23.148], [8.814, 9.036, 23.15], [2.458, 5.594, 19.431], [1.076, 0.289, 21.384], [6.327, 3.79, 21.384], [0.754, 9.04, 23.196], [6.75, 1.681, 17.672], [10.107, 0.288, 22.776], [5.692, 4.941, 17.291], [3.773, 8.243, 17.293], [2.192, 9.038, 21.669], [9.622, 0.93, 14.421], [8.812, 5.54, 23.151], [5.066, 9.08, 19.898], [9.014, 3.704, 19.071], [7.71, 1.909, 19.535], [0.745, 9.7, 15.612], [7.596, 5.395, 19.396], [1.16, 1.899, 15.923], [4.695, 9.789, 16.233], [2.655, 3.822, 15.15], [8.855, 7.283, 21.191], [3.562, 9.036, 23.142], [8.855, 0.284, 21.193], [0.753, 2.039, 23.197], [1.638, 9.119, 17.66], [5.776, 10.269, 18.03], [1.087, 5.506, 17.996], [6.328, 0.291, 21.383], [3.602, 3.786, 21.186], [1.074, 3.788, 21.381], [4.855, 7.288, 22.77], [2.584, 3.863, 17.448], [7.443, 9.04, 21.676], [2.19, 2.04, 21.668], [7.771, 9.127, 19.534], [6.001, 2.039, 23.197], [3.472, 10.033, 14.737], [10.216, 2.078, 19.367], [4.957, 5.553, 19.568], [4.855, 0.288, 22.769], [10.107, 3.788, 22.775], [1.22, 2.167, 17.941], [3.124, 0.245, 17.45], [1.077, 7.288, 21.383], [6.328, 7.29, 21.385], [3.939, 3.911, 19.038], [4.855, 3.788, 22.77], [6.002, 5.538, 23.198], [5.051, 2.212, 18.759], [4.208, 7.457, 19.181], [0.011, 3.839, 17.627], [7.442, 2.04, 21.675], [3.56, 2.037, 23.139], [3.562, 5.54, 23.14], [0.755, 5.538, 23.195], [10.107, 7.288, 22.775], [10.167, 8.675, 18.699], [8.717, 7.251, 18.973], [3.604, 7.284, 21.184], [2.603, 2.097, 19.508], [10.123, 5.682, 19.306], [8.852, 3.787, 21.193], [7.442, 5.539, 21.677], [6.002, 9.041, 23.197], [4.097, 0.345, 19.192], [8.938, 10.019, 11.258], [6.323, 8.972, 18.899], [1.682, 1.03, 13.598], [6.269, 7.417, 18.404], [8.34, 0.378, 17.297], [1.207, 7.206, 16.984], [2.303, 2.39, 11.455], [6.086, 1.01, 15.862], [0.283, 6.88, 13.476], [7.789, 5.08, 16.158], [7.844, 10.512, 15.055], [10.159, 7.666, 15.396], [5.086, 5.669, 16.049], [8.92, 6.679, 17.054], [8.237, 8.335, 14.701], [6.201, 5.765, 18.612], [3.797, 5.305, 15.403], [1.319, 7.563, 12.486], [10.302, 4.497, 12.326]]}, "run_times": ["melt and quench of 2 cells with the learned potential PET-MAD, 64 runs (162 atoms): 2,547 to 5,842 s each on 4 vCPUs (AMD EPYC, Intel Xeon).", "r²SCAN relaxation, 128 runs (162 atoms): 96 to 943 s each on 16 vCPUs (AMD EPYC, Intel Xeon).", "HSE06 single point, 4 runs (162 atoms): 410 to 901 s each on 16 vCPUs (AMD EPYC, Intel Xeon)."]}